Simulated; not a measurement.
{"formula": "Ba3Pd4In7", "space_group": "C2/m", "property": "electric field gradients and quadrupole couplings", "method": {"name": "r²SCAN", "program": "our DFT code", "known_error": "In our tests on 74 crystals, 83 quadrupole couplings of various elements lay typically 10% from the measured ones, and within 25% four times in five, though small ones can be far off."}, "notes": ["The gradients are for atoms at rest. Vzz is the tensor's principal value of largest size. A coupling is the size of eQVzz/h, for the isotope's tabulated quadrupole moment Q (Stone, IAEA, INDC(NDS)-0833, 2021). A site's number counts its element's sites in the structure's order.", "Spin–orbit coupling is left out, which can move the gradients at and beside In. In our tests it moved some heavy elements' by next to nothing, and Bi's in Bi₂Se₃ by over half."], "caution": "Some of these results are doubtful; see the notes after them.", "structure": {"cell": {"a": 17.314, "b": 4.698, "c": 10.383, "beta": 122.83}, "sites": [["Ba", "2a", 0, 0, 0], ["Ba", "4i", 0.3068, 0, 0.2996], ["Pd", "4i", 0.1187, 0, 0.8422], ["Pd", "4i", 0.3386, 0, 0.7128], ["In", "2c", 0, 0, 0.5], ["In", "4i", 0.1573, 0, 0.4267], ["In", "4i", 0.3198, 0, 0.9742], ["In", "4i", 0.4963, 0, 0.7108]], "relaxed_in": "r²SCAN", "starting_structure": "a calculated one from the Alexandria database"}, "values": {"sites": {"Ba1": {"Vzz_1e21_V_per_m2": -4.18, "asymmetry": 0.44, "isotope": "137Ba", "quadrupole_coupling_size_MHz": 23.9, "highest_NQR_line_MHz": 12.3}, "Ba2": {"Vzz_1e21_V_per_m2": -5.78, "asymmetry": 0.99, "isotope": "137Ba", "quadrupole_coupling_size_MHz": 33.0, "highest_NQR_line_MHz": 19.0}, "Pd1": {"Vzz_1e21_V_per_m2": 9.38, "asymmetry": 0.15, "isotope": "105Pd", "quadrupole_coupling_size_MHz": 150, "highest_NQR_line_MHz": 44.7}, "Pd2": {"Vzz_1e21_V_per_m2": -5.5, "asymmetry": 0.06, "isotope": "105Pd", "quadrupole_coupling_size_MHz": 87.8, "highest_NQR_line_MHz": 26.3}, "In1": {"Vzz_1e21_V_per_m2": -6.54, "asymmetry": 0.06, "Vzz_axis": "at 42° to its shortest bond (to Pd)", "isotope": "115In", "quadrupole_coupling_size_MHz": 122, "highest_NQR_line_MHz": 20.4}, "In2": {"Vzz_1e21_V_per_m2": 8.72, "asymmetry": 0.03, "Vzz_axis": "at 83° to its shortest bond (to Pd)", "isotope": "115In", "quadrupole_coupling_size_MHz": 163, "highest_NQR_line_MHz": 27.1}, "In3": {"Vzz_1e21_V_per_m2": 6.5, "asymmetry": 0.93, "Vzz_axis": "towards a neighbouring Pd", "isotope": "115In", "quadrupole_coupling_size_MHz": 121, "highest_NQR_line_MHz": 18.7}, "In4": {"Vzz_1e21_V_per_m2": -9.44, "asymmetry": 0.84, "Vzz_axis": "at 23° to its shortest bond (to Pd)", "isotope": "115In", "quadrupole_coupling_size_MHz": 176, "highest_NQR_line_MHz": 27.6}}}, "ground_state": {"method": "r²SCAN", "program": "our DFT code", "energy_above_hull_meV_per_atom": 54, "magnetic_order": "none"}, "notes_on_the_results": {"notes": ["By Löwdin's projections, In1's p orbital along the axis of Vzz holds 0.74 electrons, and the two across it 0.65 each on average; In2's p orbital along the axis of Vzz holds 0.56 electrons, and the two across it 0.67 each on average; In4's p orbital along the axis of Vzz holds 0.73 electrons, and the two across it 0.63 each on average. These counts move charge from anions to cations, so they compare only between sites with like neighbours, and to about 0.03 electron. In our tests an imbalance of under 0.2 electron followed the gradient poorly.", "The gradient at Pd1 and Pd2 is what is left of large parts that cancel. In our repeats of gradients over 0.3 × 10²¹ V/m² that passed our other checks, our DFT code's and VASP's sizes differed by over a quarter at 3 of 36 sites of Pd and 12 of 55 of Pt.", "At Ba1, Ba2, Pd1 and Pd2, a coarser mesh of k-points may change the gradient by up to a quarter, or by 0.04 × 10²¹ V/m² where it is small.", "Where the asymmetry is near 1, Vzz's sign and axis say little."]}, "run_times": {"this_property": ["Our DFT code, r²SCAN single point with electric field gradients, 2 runs (14 atoms): 25 s (288 k-points) and 46 s (576 k-points) on 16 vCPUs (Intel Xeon).", "Our DFT code, r²SCAN single point (14 atoms, 288 k-points): 26 s on 16 vCPUs (AMD EPYC).", "Together these used 26 vCPU-minutes."]}}